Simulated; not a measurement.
{"formula": "Ba4TiN4", "space_group": "P-1", "property": "point defect", "of": {"defect": "Fe on Ti's site"}, "method": {"name": "HSE06 supercell at one k-point, with the atoms held where r²SCAN left them after a search in PBEsol, and corrected for its size", "program": "VASP 6.6.1, with our DFT code for the band gap and the permittivities, and pydefect 0.10.1 for the correction", "known_error": "Twelve levels of V to Ni in five semiconductors, none an oxide or halide, lay 0.2 eV too near the valence band on average and up to 0.75."}, "notes": ["Charges from +4 to −4 were calculated, in a supercell of 54 atoms whose images lie 10.7 Å apart. There, at one mean-value k-point, away from Γ, VASP relaxed 46 defect structures with PBEsol, and then, with r²SCAN, the best at each charge that the defect held. A relaxation stops, often at its first step in the second functional, once it is predicted to gain under 4 meV more in the first or 8 meV in the second, and that gain is counted. One that runs out of steps may have up to 50 meV left. The size correction (after Kumagai and Oba) uses a static permittivity of 21 to 31 by axis.", "Only the nearest neighbours are listed, so longer bonds may be left out.", "The remaining notes are on the crystal's structure and ground state.", "The gap in r²SCAN is typically 20 to 30% too narrow, by our tests."], "caution": "Some of these results are doubtful; see the notes after them.", "values": {"host_band_gap_eV": 1.67, "stable_charges": [2, 1, -1], "further_charges_may_be_stable": true, "transition_levels": [{"charges": "+2/+1", "above_valence_band_eV": 0.53, "below_conduction_band_eV": 1.14}, {"charges": "+1/-1", "above_valence_band_eV": 0.68, "below_conduction_band_eV": 0.99}]}, "structure": {"cell": {"a": 6.716, "b": 6.79, "c": 9.646, "alpha": 72.2, "beta": 79.42, "gamma": 66}, "sites": [["Ba", "2i", 0.2114, 0.005, 0.0617], ["Ba", "2i", 0.2471, 0.7304, 0.4604], ["Ba", "2i", 0.2697, 0.0766, 0.6542], ["Ba", "2i", 0.2914, 0.5245, 0.8797], ["Ti", "2i", 0.2312, 0.3381, 0.2562], ["N", "2i", 0.035, 0.1746, 0.3177], ["N", "2i", 0.0755, 0.6388, 0.1373], ["N", "2i", 0.4004, 0.3141, 0.4113], ["N", "2i", 0.4591, 0.1807, 0.1267]], "relaxed_in": "r²SCAN", "starting_structure": "a calculated one from the Materials Project"}, "ground_state": {"method": "r²SCAN", "program": "our DFT code", "energy_above_hull_meV_per_atom": 44, "magnetic_order": "none"}, "notes_on_the_results": {"notes": ["VASP then ran HSE06 on six of the defect's structures and on the perfect cell, with the atoms held. Those are the states that were stable in r²SCAN or might become so, with any other spin that lay lowest in PBEsol but that neither of the two could hold, and the hybrid hasn't tested any other charge. The valence-band top is the perfect cell's highest level, moved by r²SCAN's step from its k-point to the true top, and the gap of 1.7 eV is HSE06's by our DFT code.", "As the Fermi level rises through the gap, the defect's charge goes from +2 to +1, then −1. (+2/+1) lies 0.53 eV above the valence-band top and 1.14 eV below the conduction-band bottom. (+1/−1) lies 0.68 eV above the valence-band top and 0.99 eV below the conduction-band bottom. It takes more than one electron at once, but there the charge 0 lies 0.02 eV higher, so near that a negative U isn't shown.", "Counting from the valence-band top, the study from r²SCAN's energies, in the same gap, has (+2/+1) at 0.93 eV; (+1/0) at 1.12 eV; (0/−1) at 1.12 eV.", "At a charge of −1, with five unpaired electrons and 85% of the atoms' spin on one Fe, it has 4 N at 2.00 to 2.03 Å, where Ti had 4 N at 1.96 Å. At a charge of +1, with three unpaired electrons and 92% of the atoms' spin on one Fe, it has 4 N at 1.83 Å, where Ti had 4 N at 1.96 Å. At a charge of +2, with two unpaired electrons and 92% of the atoms' spin on one Fe, it has 4 N at 1.75 to 1.79 Å, where Ti had 4 N at 1.96 Å.", "In HSE06 some of the charge is in a band at a charge of +4, so that state is left out.", "At a charge of 0 at least one starting structure didn't settle, or rearranged the whole cell, and is left out. Where Fe has a partly filled d or f shell, its levels are less sure, since its structures and spins come from semilocal functionals, and a hybrid too can misplace such a shell."]}, "run_times": {"this_property": ["Our DFT code, r²SCAN single point (18 atoms, 24 k-points): 18 s on 4 vCPUs (Intel Xeon).", "Our DFT code, HSE06 single point with band energies (18 atoms, 48 k-points, bands at 1 k-point): 2.6 min on 32 vCPUs (Intel Xeon).", "Our DFT code, r²SCAN single point with band energies (18 atoms, 60 k-points, bands at 4 k-points): 10 s on 16 vCPUs (Intel Xeon).", "Our DFT code, r²SCAN DFPT Γ-point phonons, permittivity and Born charges with their ground state (18 atoms, 75 k-points, further k-points of its own for the field's response): 91 s on 16 vCPUs (AMD EPYC).", "pydefect, finite-size charge corrections, 62 runs: 1 to 4 s each on 4 vCPUs, summing to 3.1 min.", "Its runs, timed or not, include those on the perfect crystal, and the semilocal search for the defect's structures."]}}